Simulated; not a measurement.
{"formula": "RuS2", "space_group": "Pa-3", "property": "phonon spectrum", "method": {"name": "harmonic phonons by finite displacements in r²SCAN", "program": "Our DFT code for the forces and phonopy 4.13 for the interpolation, with our own scripts for the force constants and sums", "known_error": "In our tests of r²SCAN on insulators without moments, the highest optical frequency at Γ, without any longitudinal shift, was typically 1.3% from the measured one (91 crystals) and the entropy at 298 K 1.2% (62), with nine in ten within about 6 and 4%, but one soft polar mode was 30% too low."}, "notes": ["The force constants are from frozen waves at 4 distinct wavevectors, on a superlattice that is at least 11 Å across.", "The LO–TO splitting is from Born charges and ε∞ found by perturbation theory in our DFT code with r²SCAN.", "The sums over the modes are given whether or not the crystal survives to each temperature, and leave out anharmonicity and thermal expansion.", "An instability between the calculated wavevectors could be missed, as could a weak one to a uniform strain.", "The Debye temperature is that of a Debye spectrum with the same mean frequency, and can lie far from the usual one, which rests on the sound waves.", "The dispersion's lines are in the reciprocal axes of the conventional cell, and run from Γ up to the wave that doubles the primitive cell. A point with * is interpolated, which is least sure for the lowest branches, and can make a real mode imaginary. At ζ = 0 the longitudinal modes have their shift for that direction."], "structure": {"cell": {"a": 5.632}, "sites": [["Ru", "4a", 0, 0, 0], ["S", "8c", 0.3879, 0.3879, 0.3879]], "relaxed_in": "r²SCAN", "starting_structure": "a measured one from the Crystallography Open Database"}, "values": {"has_imaginary_modes": false, "highest_frequency_cm-1": 441, "optical_frequencies_at_gamma_cm-1": [176, 182, 182, 182, 199, 199, 231, 231, 231, 322, 330, 330, 330, 354, 354, 360, 360, 360, 363, 363, 364, 364, 364, 369, 372, 372, 372, 396, 396, 396, 430, 430, 430], "frequencies_at_zone_boundary_cm-1": {"X": [117, 117, 121, 121, 202, 202, 210, 210, 212, 212, 228, 228, 301, 301, 307, 307, 324, 324, 330, 330, 359, 359, 363, 363, 363, 363, 383, 383, 393, 393, 416, 416, 420, 420, 437, 437], "M": [165, 165, 165, 165, 193, 193, 193, 193, 224, 224, 224, 224, 287, 287, 287, 287, 327, 327, 327, 327, 357, 357, 357, 357, 371, 371, 371, 371, 404, 404, 404, 404, 436, 436, 436, 436], "R": [190, 190, 190, 190, 194, 194, 194, 194, 238, 238, 238, 238, 252, 252, 252, 252, 331, 331, 331, 331, 376, 376, 376, 376, 376, 376, 376, 376, 397, 397, 397, 397, 430, 430, 430, 430]}, "dispersion_cm-1": {"(ζ, 0, 0)": {"ζ = 0": [0, 0, 0, 176, 182, 182, 182, 199, 199, 231, 231, 232, 322, 330, 330, 332, 354, 354, 360, 360, 360, 363, 363, 364, 364, 364, 369, 372, 372, 396, 396, 396, 405, 430, 430, 430], "ζ = 1/4*": [62, 62, 117, 167, 168, 192, 197, 201, 207, 227, 228, 232, 310, 319, 324, 324, 327, 331, 338, 343, 354, 362, 362, 364, 366, 372, 374, 380, 390, 397, 405, 407, 417, 422, 430, 436], "ζ = 1/2": [117, 117, 121, 121, 202, 202, 210, 210, 212, 212, 228, 228, 301, 301, 307, 307, 324, 324, 330, 330, 359, 359, 363, 363, 363, 363, 383, 383, 393, 393, 416, 416, 420, 420, 437, 437]}, "(ζ, ζ, 0)": {"ζ = 0": [0, 0, 0, 176, 182, 182, 182, 199, 199, 231, 231, 232, 322, 330, 330, 332, 354, 354, 360, 360, 360, 363, 363, 364, 364, 364, 369, 372, 372, 396, 396, 396, 405, 430, 430, 430], "ζ = 1/4*": [88, 113, 142, 176, 177, 186, 193, 201, 214, 223, 228, 230, 299, 303, 311, 311, 325, 332, 337, 338, 348, 356, 357, 360, 369, 373, 380, 380, 396, 405, 407, 410, 420, 426, 428, 438], "ζ = 1/2": [165, 165, 165, 165, 193, 193, 193, 193, 224, 224, 224, 224, 287, 287, 287, 287, 327, 327, 327, 327, 357, 357, 357, 357, 371, 371, 371, 371, 404, 404, 404, 404, 436, 436, 436, 436]}, "(ζ, ζ, ζ)": {"ζ = 0": [0, 0, 0, 176, 182, 182, 182, 199, 199, 231, 231, 232, 322, 330, 330, 332, 354, 354, 360, 360, 360, 363, 363, 364, 364, 364, 369, 372, 372, 396, 396, 396, 405, 430, 430, 430], "ζ = 1/4*": [126, 126, 163, 179, 193, 193, 196, 199, 199, 225, 229, 229, 284, 292, 297, 297, 326, 326, 337, 337, 339, 360, 360, 368, 373, 373, 382, 382, 393, 409, 417, 417, 422, 423, 423, 435], "ζ = 1/2": [190, 190, 190, 190, 194, 194, 194, 194, 238, 238, 238, 238, 252, 252, 252, 252, 331, 331, 331, 331, 376, 376, 376, 376, 376, 376, 376, 376, 397, 397, 397, 397, 430, 430, 430, 430]}}, "density_of_states": {"bin_width_cm-1": 25, "percent_of_modes": [0, 0, 0, 1, 1, 3, 5, 9, 9, 6, 1, 6, 6, 11, 16, 9, 11, 8]}, "mean_frequency_cm-1": 306, "mean_frequency_by_element_cm-1": {"Ru": 221, "S": 348}, "debye_temperature_of_the_mean_frequency_K": 587, "widest_gap_cm-1": 14, "branch_groups": [{"branches": 12, "range_cm-1": [0, 238], "kinetic_energy_percent": {"Ru": 81, "S": 19}}, {"branches": 24, "range_cm-1": [252, 441], "kinetic_energy_percent": {"S": 91}}], "zero_point_energy_meV_per_atom": 56.9, "vibrational_free_energy_meV_per_atom": {"50 K": 57, "100 K": 56, "200 K": 49, "298 K": 33, "600 K": -54, "1000 K": -225}, "vibrational_entropy_J_per_K_mol_atoms": {"50 K": 0.4, "100 K": 3.1, "200 K": 11.5, "298 K": 19.0, "600 K": 34.8, "1000 K": 47.1}, "isochoric_heat_capacity_J_per_K_mol_atoms": {"50 K": 1.4, "100 K": 7.3, "200 K": 16.8, "298 K": 20.6, "600 K": 23.8, "1000 K": 24.5}, "isochoric_specific_heat_at_298_K_J_per_g_K": 0.375, "mean_on_site_force_constant_N_per_m": {"Ru": 323, "S": 239}, "rms_displacement_along_one_axis_at_298_K_Å": {"Ru": 0.048, "S": 0.055}, "rms_displacement_along_one_axis_at_0_K_Å": {"Ru": 0.029, "S": 0.041}}, "measured": ["The measured heat capacity is 20.27 J/(K·mol of atoms), at 298.15 K, by adiabatic calorimetry (Tyurin et al., Inorganic Materials, 2023).", "The measured standard entropy is 18.68 J/(K·mol of atoms), at 298.15 K, by adiabatic calorimetry (Tyurin et al., Inorganic Materials, 2023).", "A measured heat capacity is at constant pressure, and so tends to lie above one at constant volume. It also includes any share of the spins and of the conduction electrons.", "A measured entropy includes any share of the spins and of the conduction electrons, and what expansion adds, which a value at a fixed volume leaves out.", "Measured: heat capacity 60.81 J/(mol K) (powder, 298.15 K, adiabatic calorimetry).", "Measured: heat capacity 20.27 J/(K·mol of atoms) (powder, 298.15 K, adiabatic calorimetry).", "Measured: standard entropy 48 J/(mol K) (cubic, 298 K).", "Measured: standard entropy 18.68 J/(K·mol of atoms) (powder, 298.15 K, adiabatic calorimetry)."], "ground_state": {"method": "r²SCAN", "program": "our DFT code", "energy_above_hull_meV_per_atom": 0, "magnetic_order": "none"}, "notes_on_the_results": {"notes": ["The optical frequencies at Γ are without the shift of the longitudinal modes, which takes none above the highest.", "The zone's boundary is listed only where a wave doubles the cell. The softest mode there has 65% of its kinetic energy on Ru and 35% on S, and moves the atoms mostly across the wavevector.", "The remaining notes are on the crystal's structure and ground state.", "An estimate puts this formula's other structure higher. It rests on a stored DFT result in ABINIT's r²SCAN, shifted by a fit to the scale of our DFT code's r²SCAN. Only the shift depends on a structure that a learned potential relaxed.", "At its size, the gap in r²SCAN is typically 20 to 40% too narrow, by our tests, and can be under half the real one."]}, "run_times": {"this_property": ["Our DFT code, r²SCAN single point (12 atoms, 432 k-points): 12 s on 4 vCPUs (AMD EPYC).", "Our DFT code, r²SCAN single point, 16 runs: from 21 s (12 atoms, 432 k-points) to 93 s (24 atoms, 216 k-points) on 16 vCPUs, summing to 12 min.", "Our DFT code, r²SCAN DFPT permittivity and Born charges with their ground state (12 atoms, 128 k-points, further k-points of its own for the field's response): 13 s on 16 vCPUs (AMD EPYC).", "phonopy, phonon spectrum and thermal properties from given force constants (12 atoms): 2 s on 4 vCPUs (Intel Xeon).", "phonopy, phonon density of states from given force constants (12 atoms): 2 s on 4 vCPUs (Intel Xeon).", "phonopy, phonon dispersion from given force constants (12 atoms): 1 s on 4 vCPUs (Intel Xeon).", "Together these used 3.4 vCPU-hours."]}}